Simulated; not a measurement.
{"formula": "RbCu4Se3", "space_group": "P4/mmm", "property": "vacancy", "of": {"defect": "Se vacancy", "site": ["Se", "1b", 0, 0, 0.5], "charge": 0}, "method": {"name": "r²SCAN supercell, relaxed in a fixed cell", "program": "dft", "known_error": "In 25 pure metals the vacancy's energy was 0.3 eV from the measured one on average and up to 1.1 eV off; no alloy or metallic compound was checked, and of magnetic compounds only two oxides, whose O vacancies were 0.3 and 0.9 eV too high."}, "notes": ["It is in a supercell of 64 atoms that repeats every 11.4 Å.", "In the compound the chemical potential of Se is at most its element's, and wherever it is lower, the vacancy costs less by as much.", "An element's sites are numbered in the order in which the structure lists them."], "values": {"formation_energy_with_its_atom_put_in_its_element_eV": 1.59, "the_same_with_no_atom_moved_eV": 2.78, "element_as": "trigonal Se (space group P3_121)", "change_of_net_moment_muB": 0.0}, "structure": {"cell": {"a": 4.014, "c": 10.001}, "sites": [["Rb", "1a", 0, 0, 0], ["Cu", "4i", 0, 0.5, 0.3439], ["Se", "1b", 0, 0, 0.5], ["Se", "2h", 0.5, 0.5, 0.2097]], "relaxed_in": "r²SCAN", "starting_structure": "a calculated one from the Materials Project"}, "ground_state": {"method": "r²SCAN", "program": "dft", "energy_above_hull_meV_per_atom": 12, "magnetic_order": "none"}, "notes_on_the_results": {"notes": ["Of the sites that DFT relaxed, the cheapest is Se1.", "Relaxing moves the nearest atoms: 8 Cu by between 0.95 Å inwards and 0.04 Å outwards. The distances that shorten by 0.4 Å or more, to under 3.6 Å, are 2 Cu–Cu from 4.01 to 2.47 Å, 4 Cu–Cu from 3.12 to 2.56 Å and 4 Cu–Cu from 4.22 to 2.66 Å.", "A learned potential (PET-OMat) gave DFT its first guesses. It also pushed the atoms around this vacancy to look for other minima, and the lowest that it reached in that way led DFT to the form that counts. Such a search can miss a still lower one. Also relaxed: Se2 from a pushed guess, 0.13 eV higher (its largest move is Cu's 0.95 Å and its tightest new contact is Cu–Cu at 2.59 Å); Se1 from its first guess, 0.63 eV higher (its largest move is Cu's 0.40 Å and its tightest new contact is Cu–Cu at 2.52 Å)."]}, "run_times": {"this_property": ["The learned potential PET-OMat, relaxations of a supercell with a vacancy (63 atoms, 2 defect positions): 77 s on 16 vCPUs (AMD EPYC).", "r²SCAN relaxation in a fixed cell, 6 runs (16 k-points): from 4.8 min (63 atoms, 5 steps) to 33 min (63 atoms, 14 steps) on 16 vCPUs, summing to 74 min.", "r²SCAN single point, 14 runs (63 atoms): from 93 s (16 k-points) to 10 min (16 k-points, spin-polarised) on 16 vCPUs, summing to 85 min.", "r²SCAN single point, 2 runs (8 atoms): 6 s (128 k-points) and 19 s (1,000 k-points) on 4 vCPUs (AMD EPYC).", "Together these used 43 vCPU-hours.", "Its runs, timed or not, include those on the perfect crystal, but not any shared ones behind its element's energy."]}}